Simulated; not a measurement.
{"material": "AuGa₂ on 3C-SiC(110)", "family": "contacts to silicon carbide", "design": {"semiconductor": "3C-SiC", "face": "(110)", "contact": "AuGa2"}, "name": "AuGa₂ on 3C-SiC(110)", "semiconductor": "3C-SiC", "semiconductor_face": "(110)", "contact": "AuGa2", "contact_structure": "fluorite type", "contact_space_group": "Fm-3m", "spin": "none, so any magnetic order is left out", "terminating_element": null, "segregated_element": null, "method": "Periodic cells of alternating semiconductor and contact, each with two interfaces and its own orientation of the contact, which takes the strain. The learned potential PET-MAD chose each cell's endings and arrangement. Our DFT code then relaxed all but the semiconductor's middle in r²SCAN (PAW, 480 eV). A barrier joins r²SCAN's Fermi level to the bulk's HSE06 band edges through the electrostatic potential in that middle, with spin–orbit coupling in the valence edge. It and the interface energy are means of the cell's two interfaces. The interface energy is against the bulk semiconductor and the strained contact, whose strain energy is the learned potential's, at the chemical potentials given, which are in the middle of any range that is left free, and against the pure element for any added atoms. That with no reservoir has each cell at the potentials that favour it least, of those that the two crystals allow. A relaxation has settled once its forces are under 0.12 eV/Å and the next step promises under 0.03 eV, or once they are under 0.35 eV/Å and two steps have gained under 0.03 eV.", "check_against_measurements": {"summary": "This method failed its comparison with measurements on such contacts. Against 8 published barriers of cleanly laid or reacted contacts on bare 6H-SiC, it was 0.39 eV off (root mean square), and 0.18 eV too high on average. Seven more, on oxygen-covered 3C-SiC, were 0.71 eV too low. Over all 15, the difference between two contacts was 0.51 eV off, which is worse than the 0.41 eV of predicting none, and had the right sign in only 12 of 23 pairs that differ by 0.2 eV or more. Most compounds, and interface energies, are unchecked. The calculated gaps are 0.11 to 0.14 eV under the measured ones in Hara's thesis (Kyoto University). So these values are this method's, and aren't known to be a real contact's.", "properties": {}}, "notes": ["with one cell, the barrier is that of the arrangement found, and another search could give a different one", "every interface is clean and at 0 K; the search lets the outer 3 to 4 Å of each crystal mix, which for a reactive metal can take up most or all of the contact, as that may be only 11 Å thick", "the search is short and can miss the lowest arrangement, and the barriers have no image lowering or band bending", "the k-mesh is shifted to leave out the zone's centre, so states at a band's very edge aren't sampled; a negative barrier means that the Fermi level lies in the band, and its size is rough", "VASP supplied the band edges' small steps from the k-mesh to the true extrema, and the spin–orbit shift"], "electron_barrier_eV": 0.61, "hole_barrier_eV": 1.61, "hse06_band_gap_eV": 2.22, "interface_energy_J_per_m2": 1.82, "interface_energy_with_no_reservoir_J_per_m2": 1.82, "values_are": "means over the cells", "cells_without_a_result": 0, "barrier_standard_error_eV": 0.27, "barrier_standard_error_is": "from the 0.27 eV by which such a contact's cells usually scatter", "chemical_potentials_against_the_elements_eV": {"Si": -0.36, "C": -0.36, "Au": -0.34, "Ga": -0.17}, "cells": [{"contact_face": "(110)", "contact_strains_percent": [0.9, 0.9], "area_angstrom2": 53.6, "formula": "C48Au14Ga28Si48", "electron_barrier_eV": 0.61, "hole_barrier_eV": 1.61, "interface_energy_J_per_m2": 1.82, "k_mesh": [4, 4, 1], "largest_force_eV_per_angstrom": 0.09, "relaxation_settled": true, "thickest_mixed_layer_angstrom": 0.0, "contact_atoms": 42, "contact_atoms_over_3.6_angstrom_from_the_semiconductors": 30, "structure_from_the_learned_potential": {"lattice_angstrom": [[6.157, 4.354, 0.0], [-6.157, 4.354, 0.0], [-1.529, 2.168, 33.603]], "species": ["Ga", "Ga", "Ga", "Ga", "Au", "Au", "Au", "Au", "Ga", "Ga", "Ga", "Ga", "C", "C", "Si", "Si", "Si", "Si", "C", "C", "C", "C", "Si", "Si", "Si", "Si", "C", "C", "Si", "C", "Si", "C", "Si", "C", "Si", "C", "Si", "C", "Si", "C", "Si", "C", "Si", "C", "Si", "C", "Si", "C", "Si", "C", "Si", "C", "Si", "C", "Si", "C", "Si", "C", "Si", "C", "Si", "C", "Si", "C", "Si", "C", "Si", "C", "Si", "C", "Si", "C", "Si", "C", "Si", "C", "Si", "C", "Si", "C", "Si", "C", "Si", "C", "Si", "C", "Si", "C", "Si", "C", "Si", "C", "C", "C", "Si", "Si", "Si", "Si", "C", "C", "C", "C", "Si", "Si", "Si", "Si", "C", "C", "Ga", "Ga", "Ga", "Ga", "Au", "Au", "Au", "Au", "Ga", "Ga", "Ga", "Ga", "Au", "Au", "Ga", "Ga", "Ga", "Ga", "Au", "Au", "Ga", "Ga", "Ga", "Ga", "Au", "Au", "Ga", "Ga", "Ga", "Ga"], "cartesian_positions_angstrom": [[-0.122, 6.547, -12.687], [-0.122, 2.194, -12.687], [-3.014, 2.236, -12.627], [3.143, 2.236, -12.627], [4.566, 4.364, -12.352], [-1.591, 4.364, -12.352], [1.5, 5.934, -10.834], [1.5, 1.58, -10.834], [0.13, 3.903, -10.372], [0.13, 8.257, -10.372], [3.561, 4.705, -9.895], [-2.596, 4.704, -9.895], [-0.035, 3.21, -8.479], [-0.036, 7.564, -8.479], [1.565, 6.604, -8.457], [1.565, 2.25, -8.457], [-1.592, 6.509, -8.438], [-1.591, 2.156, -8.438], [3.101, 3.308, -8.447], [-3.056, 3.308, -8.447], [1.543, 5.441, -6.962], [1.543, 1.088, -6.961], [-0.008, 4.353, -6.968], [-0.008, -0.001, -6.968], [-3.074, 4.356, -6.915], [3.084, 4.356, -6.915], [-1.54, 5.435, -6.897], [4.617, 5.435, -6.897], [1.536, 6.529, -5.394], [0.004, 3.272, -5.404], [-1.534, 6.536, -5.382], [-3.082, 3.262, -5.382], [-1.534, 2.182, -5.382], [3.075, 3.262, -5.382], [1.536, 2.176, -5.394], [0.005, 7.626, -5.404], [-3.079, 4.354, -3.848], [1.539, 5.442, -3.848], [0.0, 0.0, -3.848], [-1.539, 5.442, -3.848], [0.0, 4.354, -3.848], [-1.539, 1.088, -3.848], [3.079, 4.354, -3.848], [1.539, 1.088, -3.848], [-1.539, 6.531, -2.309], [-3.079, 3.265, -2.309], [1.539, 2.177, -2.309], [0.0, 7.619, -2.309], [1.539, 6.531, -2.309], [0.0, 3.265, -2.309], [-1.539, 2.177, -2.309], [3.079, 3.265, -2.309], [-6.157, 4.354, -0.77], [-1.539, 5.442, -0.77], [3.079, 4.354, -0.77], [1.539, 1.088, -0.77], [-3.079, 4.354, -0.77], [1.539, 5.442, -0.77], [0.0, 4.354, -0.77], [-1.539, 1.088, -0.77], [1.539, 2.177, 0.77], [0.0, 7.619, 0.77], [-1.539, 2.177, 0.77], [3.079, 3.265, 0.77], [-1.539, 6.531, 0.77], [-3.079, 3.265, 0.77], [1.539, 6.531, 0.77], [0.0, 3.265, 0.77], [3.079, 4.354, 2.309], [1.539, 1.088, 2.309], [0.0, 4.354, 2.309], [-1.539, 1.088, 2.309], [-6.157, 4.354, 2.309], [-1.539, 5.442, 2.309], [-3.079, 4.354, 2.309], [1.539, 5.442, 2.309], [-1.539, 2.177, 3.848], [3.079, 3.265, 3.848], [1.539, 6.531, 3.848], [0.0, 3.265, 3.848], [1.539, 2.177, 3.848], [0.0, 7.619, 3.848], [-1.539, 6.531, 3.848], [-3.079, 3.265, 3.848], [-0.003, 4.352, 5.394], [-1.535, 1.095, 5.403], [-3.074, 4.359, 5.382], [1.536, 5.437, 5.38], [3.084, 4.359, 5.382], [-4.622, 5.438, 5.38], [-0.003, -0.002, 5.394], [-1.535, 5.448, 5.403], [3.078, 3.256, 6.896], [-3.08, 3.256, 6.896], [1.544, 2.178, 6.915], [1.544, 6.531, 6.915], [-1.547, 2.175, 6.968], [-1.547, 6.529, 6.968], [0.003, 7.616, 6.959], [0.003, 3.262, 6.96], [1.563, 5.48, 8.445], [1.562, 1.127, 8.445], [3.027, 4.329, 8.438], [-3.13, 4.329, 8.438], [0.026, 0.07, 8.456], [0.026, 4.424, 8.456], [4.582, 5.383, 8.477], [-1.575, 5.383, 8.476], [2.026, 2.52, 9.893], [2.026, 6.874, 9.893], [-1.403, 1.722, 10.369], [-1.403, 6.076, 10.369], [-0.033, 8.106, 10.831], [-0.033, 3.752, 10.831], [-3.123, 2.184, 12.355], [3.034, 2.184, 12.355], [-4.546, 4.41, 12.621], [1.611, 4.41, 12.621], [4.502, 4.365, 12.685], [-1.655, 4.365, 12.684], [-0.004, 4.375, 14.714], [-0.004, 0.021, 14.714], [-1.556, 6.543, 14.65], [-1.556, 2.189, 14.65], [1.536, 6.559, 14.642], [1.536, 2.206, 14.642], [3.068, 2.179, 16.803], [-3.089, 2.179, 16.803], [1.581, 4.363, 16.8], [-4.576, 4.363, 16.8], [4.56, 4.357, 16.802], [-1.597, 4.357, 16.802], [-0.002, 4.375, 18.886], [-0.002, 0.022, 18.886], [-1.555, 6.542, 18.952], [-1.555, 2.189, 18.952], [1.537, 6.558, 18.963], [1.537, 2.205, 18.963]]}, "structure_relaxed_in_r2scan": {"lattice_angstrom": [[6.157, 4.354, 0.0], [-6.157, 4.354, 0.0], [-1.56, 2.202, 33.605]], "species": ["Ga", "Ga", "Ga", "Ga", "Au", "Au", "Au", "Au", "Ga", "Ga", "Ga", "Ga", "C", "C", "Si", "Si", "Si", "Si", "C", "C", "C", "C", "Si", "Si", "Si", "Si", "C", "C", "Si", "C", "Si", "C", "Si", "C", "Si", "C", "Si", "C", "Si", "C", "Si", "C", "Si", "C", "Si", "C", "Si", "C", "Si", "C", "Si", "C", "Si", "C", "Si", "C", "Si", "C", "Si", "C", "Si", "C", "Si", "C", "Si", "C", "Si", "C", "Si", "C", "Si", "C", "Si", "C", "Si", "C", "Si", "C", "Si", "C", "Si", "C", "Si", "C", "Si", "C", "Si", "C", "Si", "C", "Si", "C", "C", "C", "Si", "Si", "Si", "Si", "C", "C", "C", "C", "Si", "Si", "Si", "Si", "C", "C", "Ga", "Ga", "Ga", "Ga", "Au", "Au", "Au", "Au", "Ga", "Ga", "Ga", "Ga", "Au", "Au", "Ga", "Ga", "Ga", "Ga", "Au", "Au", "Ga", "Ga", "Ga", "Ga", "Au", "Au", "Ga", "Ga", "Ga", "Ga"], "cartesian_positions_angstrom": [[-0.121, 6.599, -12.668], [-0.121, 2.246, -12.668], [-2.961, 2.273, -12.627], [3.196, 2.273, -12.627], [4.583, 4.406, -12.356], [-1.574, 4.406, -12.356], [1.525, 5.96, -10.842], [1.525, 1.606, -10.842], [0.042, 3.995, -10.322], [0.042, 8.349, -10.322], [3.545, 4.702, -9.904], [-2.612, 4.702, -9.904], [-0.029, 3.2, -8.48], [-0.029, 7.554, -8.48], [1.572, 6.608, -8.454], [1.572, 2.254, -8.454], [-1.593, 6.485, -8.451], [-1.593, 2.131, -8.45], [3.104, 3.303, -8.446], [-3.053, 3.303, -8.446], [1.543, 5.436, -6.967], [1.543, 1.082, -6.967], [-0.009, 4.349, -6.955], [-0.01, -0.004, -6.955], [-3.071, 4.353, -6.909], [3.086, 4.353, -6.91], [-1.537, 5.43, -6.89], [4.62, 5.43, -6.889], [1.535, 6.53, -5.396], [0.004, 3.268, -5.399], [-1.535, 6.533, -5.379], [-3.083, 3.259, -5.379], [-1.535, 2.18, -5.379], [3.075, 3.26, -5.379], [1.536, 2.176, -5.396], [0.003, 7.622, -5.399], [-3.079, 4.354, -3.848], [1.539, 5.442, -3.848], [0.0, 0.0, -3.848], [-1.539, 5.442, -3.848], [0.0, 4.354, -3.848], [-1.539, 1.088, -3.848], [3.079, 4.354, -3.848], [1.539, 1.088, -3.848], [-1.539, 6.531, -2.309], [-3.079, 3.265, -2.309], [1.539, 2.177, -2.309], [0.0, 7.619, -2.309], [1.539, 6.531, -2.309], [0.0, 3.265, -2.309], [-1.539, 2.177, -2.309], [3.079, 3.265, -2.309], [-6.157, 4.354, -0.77], [-1.539, 5.442, -0.77], [3.079, 4.354, -0.77], [1.539, 1.088, -0.77], [-3.079, 4.354, -0.77], [1.539, 5.442, -0.77], [0.0, 4.354, -0.77], [-1.539, 1.088, -0.77], [1.539, 2.177, 0.77], [0.0, 7.619, 0.77], [-1.539, 2.177, 0.77], [3.079, 3.265, 0.77], [-1.539, 6.531, 0.77], [-3.079, 3.265, 0.77], [1.539, 6.531, 0.77], [0.0, 3.265, 0.77], [3.079, 4.354, 2.309], [1.539, 1.088, 2.309], [0.0, 4.354, 2.309], [-1.539, 1.088, 2.309], [-6.157, 4.354, 2.309], [-1.539, 5.442, 2.309], [-3.079, 4.354, 2.309], [1.539, 5.442, 2.309], [-1.539, 2.177, 3.848], [3.079, 3.265, 3.848], [1.539, 6.531, 3.848], [0.0, 3.265, 3.848], [1.539, 2.177, 3.848], [0.0, 7.619, 3.848], [-1.539, 6.531, 3.848], [-3.079, 3.265, 3.848], [-0.004, 4.353, 5.397], [-1.536, 1.091, 5.399], [-3.075, 4.356, 5.38], [1.535, 5.435, 5.379], [3.082, 4.356, 5.38], [-4.622, 5.435, 5.379], [-0.004, -0.001, 5.396], [-1.536, 5.444, 5.399], [3.079, 3.252, 6.891], [-3.078, 3.252, 6.891], [1.546, 2.175, 6.909], [1.545, 6.529, 6.909], [-1.551, 2.172, 6.955], [-1.551, 6.525, 6.955], [0.002, 7.613, 6.968], [0.002, 3.259, 6.968], [1.562, 5.48, 8.447], [1.562, 1.126, 8.447], [3.022, 4.307, 8.451], [-3.135, 4.307, 8.451], [0.03, 0.077, 8.454], [0.03, 4.431, 8.454], [4.586, 5.377, 8.482], [-1.571, 5.377, 8.482], [2.003, 2.526, 9.904], [2.003, 6.88, 9.904], [-1.5, 1.817, 10.323], [-1.5, 6.171, 10.323], [-0.018, 8.136, 10.842], [-0.018, 3.783, 10.842], [-3.12, 2.233, 12.355], [3.037, 2.233, 12.355], [-4.507, 4.456, 12.628], [1.65, 4.455, 12.628], [4.49, 4.428, 12.665], [-1.667, 4.428, 12.665], [0.009, 4.362, 14.69], [0.009, 0.009, 14.69], [-1.554, 6.534, 14.646], [-1.554, 2.18, 14.646], [1.558, 6.547, 14.65], [1.558, 2.193, 14.65], [3.087, 2.146, 16.802], [-3.07, 2.146, 16.802], [1.593, 4.346, 16.802], [-4.564, 4.346, 16.802], [4.578, 4.335, 16.801], [-1.579, 4.335, 16.801], [0.004, 4.37, 18.913], [0.004, 0.016, 18.913], [-1.558, 6.543, 18.959], [-1.558, 2.189, 18.959], [1.554, 6.556, 18.953], [1.554, 2.202, 18.953]]}}], "run_times": ["structure search with the learned potential PET-MAD, 2 runs (138 to 152 atoms): 794 to 847 s each on 16 vCPUs (AMD EPYC).", "r²SCAN relaxation in our DFT code (138 atoms): 173 s on 16 vCPUs (Intel Xeon).", "r²SCAN single point in our DFT code (138 atoms): 501 s on 16 vCPUs (Intel Xeon)."]}